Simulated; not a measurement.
{"material": "amorphous SiO₂/largely crystalline HfO₂ with an oxide layer of Ge, at 3.6×10¹⁴ cations/cm²", "family": "thinner and thicker dipole layers between amorphous silica and largely crystalline hafnia", "design": {"dopant": "Ge", "codopant": null, "share": 50, "cations": 4}, "added_cations_1e14_per_cm2": {"Ge": 3.63}, "method": "Learned potentials made this structure. NEP89 quenched the two films, and PET-MAD relaxed them, and then, with every mass set to 25 u, melted the middle of the stack at 5000 K, held it at 3200 K for 4.5 ps, cooled it to 1400 K in 9 ps and then to 100 K, and relaxed it. r²SCAN at 500 eV (PAW, Γ point, dipole correction) then relaxed it for up to 12 steps, towards 0.12 eV/Å. Atoms tagged 0 stayed where the potentials put them, and those tagged 2 moved as one body. The undoped stacks' and crystalline oxides' values were calculated beforehand in the DFT code, with the same PAW files. A threshold shift is the vacuum step of a blank, which is the same stack with a layer of HfO₂, less this stack's. The blank's layer has as many cations as this one. What HSE06 adds to the blank is taken from a blank with eight. No cell was tested for whether bonds still join the silica to the hafnia.", "check_against_measurements": "At this dose the method failed its check. With La, Al and Y, mean shifts from the blank were 0.165 V off, where predicting no shift gives 0.166, though the three came out in the measured order. From the stack with no layer, which wasn't the check's zero, they were 0.05 V off. The measured values were interpolated or scaled from other doses, and the other elements and quantities are unchecked at this one. No measured shift was compared for Ge.", "limits": "There is no silicon channel, gate metal or fixed charge, and the layer was put at the interface by hand. The potentials have no explicit long-range electrostatics. PET-MAD's energies favour large dipoles more than r²SCAN's do, so it probably exaggerates differences between layers. The slab's free faces can set its gap. The melt's height is fixed by an assumed volume for each oxide, which the added thickness mostly repeats.", "note": "This is one small glass. Its step scatters from glass to glass by 0.6 to 1.2 V, depending on the layer, so only the mean of many is a prediction. A state's shares are as the DFT code divides it among the atoms, and another division would give other shares.", "zero_of_the_shifts": "The blank only adds HfO₂ to HfO₂, which should shift nothing, yet its vacuum step lies 0.21 ± 0.05 V from that of the stack with no layer, for an unknown cause. So the zero of these shifts is unsure by about that much, and those from the blank were mostly more negative than the measured ones.", "threshold_shift_of_all_cells_V": {"mean": 0.013, "standard_error": 0.075, "cells": 125, "mean_from_the_stack_with_no_layer": 0.232}, "r2SCAN": {"vacuum_step_hafnia_less_silica_eV": -2.439, "slab_gap_eV": 3.598, "highest_filled_state_shares": {"Si": 0.01, "O": 0.94, "Hf": 0.05, "Ge": 0.0}, "lowest_empty_state_shares": {"Si": 0.0, "O": 0.39, "Hf": 0.61, "Ge": 0.0}, "threshold_shift_V": 0.696, "largest_force_left_eV_per_angstrom": 0.108, "dopants": {"Ge": {"effective_coordination_number": 4.17, "oxygen_bond_angstrom": 1.762, "share_of_its_oxygens_on_Si": 0.5, "share_of_its_oxygens_on_Hf": 0.44}}, "Si_O_Si_bridges": 38, "oxygens_on_one_Si": 21, "O_O_bonds": 0}, "structure_from_the_learned_potentials": {"cell_angstrom": [10.5, 10.5, 28.0], "elements": "Si O O O O O O Si O Si O O Si O Si Si O O O O O O O Si O Si Si Si O Si O O Si O Si O O O Si Si O O O O O O Si Si O O O O O O Si Si O O O O O Si Si O O O O Si O Si O Si O Hf Hf O Hf Hf Hf O O Hf Hf O O Hf Hf O Hf O O O O O O O Hf O Hf Hf O O O Hf O O O O O O Hf O O Hf O O O Hf O O O Hf O O O Hf O Hf O O O O O O O Hf Hf O Hf Hf O O O O Ge O O O Ge O Ge O Ge O O O", "tags": "000101010101000101100110101010011100000101101001111000110010110010111110122221212221221211212122211112212211221111111222222112211121212112212111111111111111", "positions_angstrom": [[4.192, 7.309, 6.368], [10.113, 2.678, 7.044], [5.676, 0.878, 5.246], [8.896, 2.945, 14.548], [7.445, 2.252, 6.751], [8.221, 6.83, 18.025], [2.158, 2.069, 6.522], [3.537, 9.741, 15.251], [2.629, 6.923, 6.14], [1.486, 3.052, 17.732], [1.363, 6.406, 8.468], [0.041, 7.293, 10.561], [7.486, 5.762, 8.702], [6.693, 7.176, 8.589], [5.198, 10.013, 6.065], [8.277, 0.323, 9.859], [8.448, 8.192, 6.501], [7.825, 5.181, 10.185], [6.982, 0.557, 10.789], [10.499, 6.681, 6.101], [5.989, 3.708, 5.378], [3.509, 2.83, 10.462], [2.487, 8.177, 10.475], [3.377, 1.341, 7.318], [8.532, 2.995, 11.768], [1.363, 6.176, 6.841], [8.743, 2.15, 13.144], [5.959, 2.256, 6.128], [6.144, 3.323, 10.578], [1.162, 3.162, 7.204], [6.44, 9.789, 7.086], [1.178, 7.196, 15.78], [1.566, 6.916, 10.028], [9.528, 0.071, 10.806], [8.837, 1.728, 7.349], [5.156, 6.067, 6.008], [8.263, 9.516, 8.904], [6.666, 4.734, 7.748], [5.213, 7.354, 9.206], [0.252, 6.559, 14.628], [4.788, 8.552, 5.462], [6.931, 4.669, 12.728], [2.276, 5.646, 10.829], [4.737, 2.256, 7.228], [5.566, 9.742, 12.661], [1.644, 3.34, 8.76], [6.424, 5.077, 6.154], [7.382, 4.096, 11.306], [7.418, 1.12, 13.39], [4.514, 0.535, 15.32], [9.229, 6.998, 15.032], [8.926, 6.031, 8.019], [8.643, 1.626, 8.956], [3.774, 10.405, 6.734], [4.777, 3.043, 11.386], [6.258, 0.594, 12.24], [4.245, 7.67, 7.966], [7.83, 5.786, 5.654], [5.133, 8.521, 10.308], [1.404, 4.589, 6.518], [0.81, 9.628, 12.205], [0.251, 0.558, 11.705], [8.938, 6.659, 6.508], [8.978, 0.225, 6.736], [10.14, 1.356, 12.977], [2.813, 1.052, 8.815], [4.763, 5.961, 9.998], [2.225, 2.2, 9.775], [1.262, 1.521, 10.887], [3.826, 5.733, 11.34], [3.042, 9.414, 13.785], [8.029, 9.513, 7.294], [6.001, 9.877, 17.262], [9.652, 1.54, 22.327], [4.404, 9.373, 21.226], [0.905, 7.934, 22.751], [6.153, 1.538, 22.328], [6.412, 1.008, 15.652], [9.652, 6.789, 22.326], [2.399, 9.968, 16.668], [2.654, 8.257, 20.934], [7.902, 9.376, 21.23], [2.653, 6.786, 22.323], [4.441, 4.732, 18.886], [0.9, 5.494, 22.693], [0.903, 4.123, 21.225], [9.554, 5.452, 18.541], [7.898, 5.496, 22.7], [2.507, 0.423, 18.579], [0.994, 9.648, 19.077], [7.904, 2.688, 22.754], [9.78, 9.219, 17.245], [6.153, 3.009, 20.938], [5.09, 1.75, 12.299], [7.904, 7.937, 22.754], [4.402, 7.934, 22.752], [7.902, 4.126, 21.228], [5.61, 2.005, 17.475], [7.771, 8.709, 17.221], [6.558, 0.818, 18.729], [7.912, 9.605, 19.119], [2.653, 3.006, 20.933], [4.401, 2.685, 22.752], [1.094, 8.342, 17.334], [7.898, 0.247, 22.702], [9.641, 0.287, 20.743], [8.034, 0.65, 17.02], [4.277, 8.444, 15.916], [0.905, 2.685, 22.751], [2.648, 0.282, 20.741], [2.542, 5.732, 18.646], [7.871, 4.476, 19.161], [4.213, 9.79, 18.998], [4.447, 3.608, 16.762], [2.441, 4.439, 17.148], [0.394, 4.945, 14.5], [2.981, 2.252, 17.85], [0.904, 9.373, 21.226], [9.652, 8.261, 20.938], [6.148, 0.286, 20.742], [0.9, 0.244, 22.695], [4.403, 4.124, 21.225], [2.65, 5.532, 20.741], [5.911, 7.57, 18.125], [4.331, 4.403, 12.181], [6.153, 6.786, 22.327], [6.147, 5.535, 20.74], [6.369, 5.657, 18.53], [0.932, 4.148, 18.991], [0.702, 6.736, 18.542], [4.403, 0.243, 22.698], [8.156, 1.764, 19.247], [6.154, 8.259, 20.939], [0.748, 2.693, 16.291], [9.641, 5.536, 20.741], [3.88, 8.744, 11.914], [9.531, 0.504, 18.565], [9.653, 3.01, 20.938], [2.653, 1.537, 22.325], [5.924, 4.84, 14.449], [4.403, 5.492, 22.696], [3.107, 7.556, 18.066], [6.578, 6.734, 14.435], [7.536, 9.165, 15.228], [4.604, 8.602, 17.629], [4.079, 6.9, 12.433], [5.999, 4.944, 16.746], [6.145, 2.891, 15.162], [10.342, 8.14, 12.077], [9.416, 4.539, 16.849], [10.126, 3.756, 15.489], [8.639, 8.286, 12.605], [7.904, 7.804, 14.156], [4.1, 4.456, 15.035], [0.69, 7.131, 13.203], [0.752, 1.657, 18.524]]}, "structure_after_r2SCAN": {"cell_angstrom": [10.5, 10.5, 28.0], "elements": "Si O O O O O O Si O Si O O Si O Si Si O O O O O O O Si O Si Si Si O Si O O Si O Si O O O Si Si O O O O O O Si Si O O O O O O Si Si O O O O O Si Si O O O O Si O Si O Si O Hf Hf O Hf Hf Hf O O Hf Hf O O Hf Hf O Hf O O O O O O O Hf O Hf Hf O O O Hf O O O O O O Hf O O Hf O O O Hf O O O Hf O O O Hf O Hf O O O O O O O Hf Hf O Hf Hf O O O O Ge O O O Ge O Ge O Ge O O O", "tags": "000101010101000101100110101010011100000101101001111000110010110010111110122221212221221211212122211112212211221111111222222112211121212112212111111111111111", "positions_angstrom": [[4.192, 7.309, 6.368], [10.113, 2.678, 7.044], [5.676, 0.878, 5.246], [8.978, 3.062, 14.475], [7.445, 2.252, 6.751], [8.422, 7.198, 17.677], [2.158, 2.069, 6.522], [3.706, 10.051, 15.035], [2.629, 6.923, 6.14], [1.651, 3.398, 17.551], [1.363, 6.406, 8.468], [0.123, 7.368, 10.459], [7.486, 5.762, 8.702], [6.693, 7.176, 8.589], [5.198, 10.013, 6.065], [8.383, 0.31, 9.849], [8.448, 8.192, 6.501], [7.893, 5.204, 10.157], [7.154, 0.54, 10.855], [10.499, 6.681, 6.101], [5.989, 3.708, 5.378], [3.632, 2.906, 10.323], [2.622, 8.06, 10.534], [3.377, 1.341, 7.318], [8.653, 3.038, 11.708], [1.363, 6.176, 6.841], [8.817, 2.223, 13.095], [5.959, 2.256, 6.128], [6.263, 3.287, 10.543], [1.162, 3.162, 7.204], [6.44, 9.789, 7.086], [1.046, 7.403, 15.613], [1.626, 6.88, 10.01], [9.738, 0.106, 10.659], [8.837, 1.728, 7.349], [5.156, 6.067, 6.008], [8.263, 9.516, 8.904], [6.666, 4.734, 7.748], [5.213, 7.354, 9.206], [0.347, 6.608, 14.382], [4.788, 8.552, 5.462], [7.028, 4.745, 12.62], [2.29, 5.58, 10.828], [4.737, 2.256, 7.228], [5.712, 9.705, 12.671], [1.644, 3.34, 8.76], [6.424, 5.077, 6.154], [7.484, 4.102, 11.247], [7.422, 1.288, 13.387], [4.639, 0.873, 15.053], [9.235, 6.767, 14.531], [8.926, 6.031, 8.019], [8.643, 1.626, 8.956], [3.774, 10.405, 6.734], [4.876, 3.003, 11.296], [6.335, 0.582, 12.233], [4.245, 7.67, 7.966], [7.83, 5.786, 5.654], [5.201, 8.519, 10.317], [1.404, 4.589, 6.518], [0.992, 9.725, 12.109], [0.361, 0.635, 11.66], [8.938, 6.659, 6.508], [8.978, 0.225, 6.736], [10.15, 1.336, 12.942], [2.813, 1.052, 8.815], [4.77, 5.952, 9.978], [2.294, 2.249, 9.76], [1.385, 1.669, 10.961], [3.84, 5.685, 11.298], [3.16, 9.619, 13.613], [8.029, 9.513, 7.294], [6.169, 10.271, 16.99], [9.843, 1.96, 22.062], [4.595, 9.793, 20.961], [1.096, 8.354, 22.485], [6.344, 1.958, 22.062], [6.463, 1.528, 15.46], [9.843, 7.209, 22.06], [2.579, 10.279, 16.405], [2.845, 8.676, 20.668], [8.092, 9.796, 20.964], [2.844, 7.206, 22.058], [4.612, 5.128, 18.648], [1.09, 5.913, 22.427], [1.094, 4.542, 20.959], [9.738, 5.841, 18.271], [8.089, 5.916, 22.434], [2.694, 0.776, 18.325], [1.184, 10.013, 18.81], [8.095, 3.108, 22.488], [9.971, 9.616, 17.004], [6.344, 3.428, 20.672], [5.108, 1.672, 12.169], [8.095, 8.357, 22.488], [4.593, 8.354, 22.486], [8.092, 4.546, 20.962], [5.798, 2.434, 17.251], [7.948, 9.096, 16.968], [6.781, 1.223, 18.465], [8.124, 10.032, 18.88], [2.844, 3.426, 20.667], [4.592, 3.105, 22.486], [1.233, 8.678, 17.061], [8.089, 0.666, 22.436], [9.832, 0.707, 20.477], [8.178, 1.0, 16.73], [4.501, 8.777, 15.67], [1.096, 3.104, 22.486], [2.839, 0.702, 20.476], [2.718, 6.114, 18.394], [8.048, 4.894, 18.894], [4.396, 10.157, 18.749], [4.56, 4.024, 16.467], [2.526, 4.785, 16.942], [0.64, 5.008, 14.277], [3.158, 2.603, 17.603], [1.094, 9.792, 20.96], [9.842, 8.68, 20.673], [6.339, 0.705, 20.476], [1.09, 0.663, 22.429], [4.594, 4.543, 20.959], [2.84, 5.952, 20.475], [6.121, 7.975, 17.924], [4.431, 4.36, 12.134], [6.344, 7.206, 22.061], [6.338, 5.955, 20.474], [6.533, 6.033, 18.212], [1.084, 4.527, 18.78], [0.893, 7.133, 18.346], [4.594, 0.663, 22.432], [8.381, 2.187, 18.916], [6.345, 8.679, 20.673], [0.866, 2.904, 16.164], [9.831, 5.956, 20.475], [4.016, 8.678, 11.938], [9.736, 0.886, 18.285], [9.843, 3.43, 20.673], [2.844, 1.957, 22.059], [5.67, 5.298, 13.96], [4.593, 5.912, 22.431], [3.296, 7.918, 17.783], [6.53, 7.077, 13.962], [7.892, 9.191, 15.013], [4.803, 8.974, 17.384], [4.211, 6.768, 12.476], [6.058, 5.405, 16.438], [5.962, 3.337, 14.878], [10.503, 8.267, 11.941], [9.63, 4.846, 16.627], [10.256, 3.936, 15.307], [8.807, 8.474, 12.386], [8.036, 7.885, 13.872], [3.967, 4.917, 14.859], [0.908, 7.258, 13.032], [0.977, 2.03, 18.417]]}, "run_times": ["melt and quench of 2 cells with the learned potential PET-MAD, 64 runs (156 atoms): 2,518 to 5,607 s each on 4 vCPUs (AMD EPYC, Intel Xeon).", "r²SCAN relaxation, 128 runs (156 atoms): 89 to 1,239 s each on 16 vCPUs (AMD EPYC, Intel Xeon).", "HSE06 single point, 3 runs (156 atoms): 444 to 1,556 s each on 16 vCPUs (AMD EPYC, Intel Xeon)."]}